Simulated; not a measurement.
{"subject": "Diffusion of one Mo adatom on Cu(111) with Ru in a quarter of its top layer", "series": ["Adatoms on Cu(111) with Ru in a quarter of its top layer, in which the adatom changes", "Mo adatoms on Cu(111), with a solute in a quarter of its top layer, in which the solute changes"], "substrate": "The cell has Cu₆₀Ru₄ and one adatom, in 10.08 × 10.08 Å at 60°, and is 21.7 Å high. It was cut from the fcc crystal (a = 3.564 Å in PBEsol), with close-packed rows along x, and its lowest 32 atoms are held. The added element's arrangement is a chosen model, p(2×2), and wasn't compared with others, such as mixed, clustered or misfitted ones. The clean slab was relaxed in each semilocal method, also from one random shake, which found nothing lower by over 0.02 eV. No other reconstruction was tried, whatever the real face does.", "method": {"PBEsol": "Plane-wave PAW in the DFT code, with a cutoff of 420 eV (the middle of a smooth one), 3 × 3 k-points centred on Γ, Gaussian smearing of 0.15 eV extrapolated to zero, and a dipole correction. Spin is collinear, with a free moment. Each site and saddle is converged to 0.03 eV/Å on DFT's own forces, and each saddle's DFT curvature along its path is negative or nearly zero, unless a doubt says otherwise. Forces had an SCF tolerance of 1e-6 eV an atom, which is looser than the default. Each energy had the default, and the program's search for lower electronic states. In a magnetic slab that search keeps the order of the slab's moments.", "r²SCAN+rVV10": "Converged in the same way at its own lattice constant (-0.1%), with a cutoff of 450 eV. Its points began at PBEsol's, and it had no search of its own for other sites or paths.", "RPBE": "Converged in the same way at its own lattice constant (+3.1%), with a cutoff of 420 eV. Its points began at PBEsol's, and it had no search of its own for other sites or paths.", "search": "The learned potential PET-MAD-S v1.6.0, corrected to this case's 35 PBEsol points, proposed the structures. From 10 unlike places it found 2 sites and traced 3 paths between sites, and 6 exchanges with one surface atom, of which DFT followed the lowest if it came within about 0.6 eV of the hops. Every energy here is DFT's, but which sites a saddle joins, and the stability of each point in other directions, rest on that corrected potential.", "left_out": "The energies have no zero-point or thermal part, and no spin–orbit coupling. The cell is neutral, and the surface has no defects but those named."}, "known_errors": ["No measurement on a strained, capped, alloyed or partly covered metal was compared. Against 87 measured barriers on flat faces, mostly of metals, r²SCAN+rVV10's median error is 26% (0.08 eV), more often too high than too low, which misses our mark of 20%. Between cases that share an adatom or a substrate and differ by over 0.1 eV, it has the right order in 169 of 186 pairs, with a mean error of 47% of the mean difference. The measurements have errors too, and those of different laboratories sometimes differ severalfold. On the 67 that all three have, the median errors are 25% in r²SCAN+rVV10, 26% in PBEsol and 19% in RPBE.", "Against 26 measured adsorption energies of metal atoms, nearly all on metals, r²SCAN+rVV10's median error is 26% (0.53 eV; always guessing the measured median gives 15%), and it binds too strongly in 21. That misses our mark of 10%.", "A harder search from other starts, begun on another potential, was made for 24 random cases of this sort. It changed none of 31 barriers by over 0.03 eV, and 2 more had a value in only one of the searches. Rearranged structures are only met by chance, and it met one over 0.1 eV below the usual search's lowest in 1 of those cases. In one its lowest site was 1.6 eV (20%) higher.", "In 15 random cases on flat metals, two more layers with a finer k-mesh and more vacuum changed barriers by a mean of 0.01 eV (2% of their mean size) and at most 0.03 eV, and adsorption energies by a mean of 0.04 eV (1% or less of their mean size) and at most 0.14 eV. In 1 case the larger cell gave no barrier. In one more the two cells' lowest sites were unlike structures, 2.8 eV apart.", "In 11 random cases on flat metals, a wider cell changed barriers by a mean of 0.01 eV (3% of their mean size) and at most 0.07 eV, and adsorption energies by a mean of 0.04 eV (1% of their mean size) and at most 0.11 eV. In one more the two cells' lowest sites were unlike structures, 1.1 eV apart."], "meanings": "An adsorption energy is from the clean slab and the free atom, and is negative where the atom binds. A barrier for hopping is the highest saddle on the lowest route that was found from the adatom's lowest site to a copy of it, less that site's energy. A structure counts as rearranged, and not as a site, if an atom of the slab has left its place, or if the adatom lies over 2 Å below where it would touch the slab from above (by covalent radii). In an exchange the adatom takes a surface atom's place, and that atom becomes the adatom. Its barrier also counts from the lowest site.", "doubts": ["Some of these results are doubtful; see the notes after them."], "energies_eV": {"barrier for hopping, in the easiest direction": {"PBEsol": 0.85, "r²SCAN+rVV10": 0.868, "RPBE": 0.975}, "barrier for exchange with a surface atom": {"PBEsol": 1.11, "r²SCAN+rVV10": 1.182, "RPBE": 0.956}, "adsorption energy": {"PBEsol": -4.677, "r²SCAN+rVV10": -3.685, "RPBE": -3.583}, "energy after an exchange, from the adatom's lowest site": {"PBEsol": -1.443}, "adsorption energy in the rearranged structure": {"PBEsol": -5.093}}, "agreement_between_methods": ["The barrier for hopping spans 0.125 eV among these 3 methods, or 14% of their mean size.", "The adsorption energy spans 1.094 eV among these 3 methods, or 27% of their mean size.", "Of the easiest hop and exchange, the easiest hop is lower in PBEsol and r²SCAN+rVV10, while the two lie within 0.02 eV in RPBE.", "They agree on the sign of each energy that more than one of them gives."], "routes_in_PBEsol": {"barrier for hopping, in the easiest direction": "Routes of this height span the whole plane. On the corrected potential one of them has 3 moves, of 1.1, 1.1 and 3.1 Å, and advances by (2.5, 4.4) Å.", "barrier for exchange with a surface atom": "On the corrected potential the Cu atom that is pushed out ends 3.2 Å from where the adatom was."}, "sites_and_saddles_in_PBEsol": {"lowest site": {"place": "0.3 Å from an hcp hollow (above an atom of the second layer)", "nearest_neighbours_A": "1 Ru at 2.11", "height_over_the_clean_slab's_outermost_atom_A": 1.79, "most_displaced_atom_of_the_slab": "Cu, by 0.08 Å", "adatom's_Bader_charge_e": 0.5, "adatom's_Hirshfeld_moment_muB": 1.61, "cell's_moment_muB": 2.67, "change_in_the_work_function_eV": -0.9, "atoms_around_the_adatom_A": "Mo 0.00 0.00 0.00; Ru 1.01 0.58 -1.76; Cu -0.29 -1.69 -1.80; Cu -1.61 0.59 -1.80; Cu 2.26 -1.62 -1.74; Cu -0.28 2.77 -1.74; Cu -2.78 -1.60 -1.74; Cu -0.28 -0.16 -3.88; Cu 3.51 0.56 -1.77; Cu 2.24 2.77 -1.77"}, "saddle of the hop": {"energy_over_the_lowest_site_eV": 0.85, "nearest_neighbours_A": "1 Cu at 2.25, 1 Ru at 2.49, 1 Ru at 2.50, 1 Cu at 2.60, 1 Cu at 2.61", "height_over_the_clean_slab's_outermost_atom_A": 1.43, "most_displaced_atom_of_the_slab": "Cu, by 0.72 Å", "adatom's_Bader_charge_e": 0.53, "adatom's_Hirshfeld_moment_muB": 0.89, "cell's_moment_muB": 0.81, "change_in_the_work_function_eV": -0.51, "adatom's_rough_share_of_the_motion_along_the_path": 0.59, "atoms_around_the_adatom_A": "Mo 0.00 0.00 0.00; Cu 0.70 -0.41 -2.09; Ru 1.44 1.69 -1.12; Ru -0.75 -2.10 -1.13; Cu -1.02 1.99 -1.34; Cu -2.23 -0.12 -1.34; Cu 3.00 -0.30 -1.30; Cu 1.76 -2.46 -1.30; Cu 0.37 1.31 -3.56; Cu -0.95 -0.98 -3.56"}, "saddle of the exchange": {"energy_over_the_lowest_site_eV": 1.11, "nearest_neighbours_A": "1 Ru at 2.12, 1 Cu at 2.39, 1 Cu at 2.40", "height_over_the_clean_slab's_outermost_atom_A": 1.5, "most_displaced_atom_of_the_slab": "Cu, by 1.97 Å, with its neighbours 1 Cu at 2.28, 1 Mo at 2.39, 1 Ru at 2.43 Å", "adatom's_Bader_charge_e": 0.57, "adatom's_Hirshfeld_moment_muB": 1.05, "cell's_moment_muB": 1.3, "change_in_the_work_function_eV": -0.61, "adatom's_rough_share_of_the_motion_along_the_path": 0.44, "atoms_around_the_adatom_A": "Mo 0.00 0.00 0.00; Ru 1.16 0.93 -1.51; Cu 0.28 -2.37 0.05; Cu -1.45 1.04 -1.61; Cu 2.34 -1.31 -1.32; Cu -2.45 -1.17 -1.40; Cu -0.06 3.16 -1.47; Cu -0.11 0.21 -3.59; Ru -1.29 -3.38 -1.50; Cu 3.67 0.88 -1.49; Cu 1.23 -3.57 -1.63; Cu 1.15 -1.94 -3.52"}, "end of the exchange": {"energy_over_the_lowest_site_eV": -1.443, "nearest_neighbours_A": "1 Ru at 2.31, 1 Ru at 2.46, 1 Cu at 2.53, 1 Cu at 2.57, 1 Cu at 2.58, 2 Cu at 2.59, 2 Cu at 2.60", "height_over_the_clean_slab's_outermost_atom_A": 0.04, "most_displaced_atom_of_the_slab": "Cu, by 2.52 Å, with its neighbours 1 Cu at 2.38, 1 Ru at 2.46, 1 Mo at 2.53 Å", "place": "in the place of the atom that it pushed out", "adatom's_Bader_charge_e": 0.63, "adatom's_Hirshfeld_moment_muB": 0.0, "change_in_the_work_function_eV": -0.4, "atoms_around_the_adatom_A": "Mo 0.00 0.00 0.00; Ru 1.16 2.00 0.05; Ru -1.23 -2.13 0.05; Cu 0.27 -1.60 1.94; Cu -1.36 2.18 0.00; Cu -0.01 1.42 -2.16; Cu -2.59 0.00 0.01; Cu -1.26 -0.77 -2.13; Cu 1.28 -0.79 -2.12; Cu 2.60 -0.10 0.02; Cu 1.34 -2.29 -0.07; Cu 2.52 1.39 -2.09; Cu -2.53 1.41 -2.10; Cu 0.00 -2.96 -2.10"}, "other site 1": {"energy_over_the_lowest_site_eV": 0.014, "place": "0.3 Å from an fcc hollow (above no atom of the second layer)", "nearest_neighbours_A": "1 Ru at 2.11", "height_over_the_clean_slab's_outermost_atom_A": 1.79, "most_displaced_atom_of_the_slab": "Cu, by 0.08 Å", "adatom's_Bader_charge_e": 0.5, "adatom's_Hirshfeld_moment_muB": 1.6, "cell's_moment_muB": 2.59, "change_in_the_work_function_eV": -0.91, "atoms_around_the_adatom_A": "Mo 0.00 0.00 0.00; Ru -0.99 -0.57 -1.78; Cu 0.31 1.71 -1.80; Cu 1.64 -0.59 -1.80; Cu -2.22 1.65 -1.73; Cu 0.32 -2.74 -1.73; Cu 2.83 1.63 -1.75; Cu -3.49 -0.57 -1.77; Cu -2.24 -2.74 -1.77; Cu -0.96 0.91 -3.88; Cu 0.31 -1.29 -3.88"}, "rearranged structure": {"energy_over_the_lowest_site_eV": -0.416, "nearest_neighbours_A": "2 Ru at 2.31, 1 Cu at 2.41, 2 Cu at 2.59", "height_over_the_clean_slab's_outermost_atom_A": 1.02, "most_displaced_atom_of_the_slab": "Cu, by 1.69 Å, with its neighbours 1 Cu at 2.26, 2 Cu at 2.29, 2 Cu at 2.37, 1 Mo at 2.41, 1 Ru at 2.57, 2 Ru at 2.66 Å", "adatom's_Bader_charge_e": 0.6, "adatom's_Hirshfeld_moment_muB": 0.0, "change_in_the_work_function_eV": -0.44, "atoms_around_the_adatom_A": "Mo 0.00 0.00 0.00; Ru 1.31 -1.63 -1.00; Ru -0.76 1.95 -1.00; Cu 1.67 0.97 -1.45; Cu -1.17 -2.13 -0.91; Cu -2.43 0.05 -0.91; Cu 1.52 2.64 0.11; Cu 3.05 0.00 0.11; Cu -0.95 -0.55 -2.89; Cu 1.51 -0.59 -3.23; Cu 0.24 1.61 -3.23; Cu 0.22 -2.76 -3.07; Cu -2.28 1.57 -3.07"}}, "clean_surface": {"work_function_eV": {"PBEsol": 5.05, "r²SCAN+rVV10": 4.98, "RPBE": 4.72}, "top_layer's_d_band_centre_from_the_Fermi_level_eV": {"PBEsol": {"Cu": -2.46, "Ru": -1.03}}, "largest_Hirshfeld_moment_of_an_atom_muB": {"PBEsol": 0.0, "r²SCAN+rVV10": 1.51, "RPBE": 1.06}}, "free_atom": {"moment_muB": {"PBEsol": 6.0, "r²SCAN+rVV10": 6.0, "RPBE": 6.0}}, "notes_on_the_results": {"doubts": ["PBEsol converged on a lower saddle than the one given, which the search's last paths don't include, so it may have missed a lower route.", "The search met a structure in which the atom has gone beneath the surface, or displaced or reacted with its atoms, and which is 0.42 eV lower in PBEsol. So any barriers are those of a metastable adatom, and the barrier to that structure, which wasn't calculated, may be lower.", "In PBEsol a path between sites that is lower than the hop leads down into a rearranged structure, on the corrected potential. It wasn't counted as a hop, so the atom may well sink or react before it hops, and no rates are given.", "The clean slab is magnetic in r²SCAN+rVV10 (up to 1.51 μB on an atom) and RPBE (up to 1.06 μB on an atom), but not in PBEsol. That magnetism may be an error of the functional, which its values then carry."]}, "run_times": ["r²SCAN+rVV10 relaxation of a bulk metal in the DFT code (1 atoms): 8 s on 8 vCPUs (AMD EPYC).", "r²SCAN+rVV10 relaxation of a clean slab (64 atoms): 761 s on 16 vCPUs (AMD EPYC).", "PBEsol relaxation of a bulk metal in the DFT code (1 atoms): 7 s on 8 vCPUs (AMD EPYC).", "PBEsol relaxation of a clean slab, 2 runs (64 atoms): 64 to 270 s each on 16 vCPUs (AMD EPYC).", "search for sites and paths on the learned potential PET-MAD-S v1.6.0 (65 atoms): 420 s on 8 vCPUs (AMD EPYC).", "PBEsol single points that steer the search in the DFT code, 8 runs (65 atoms): 93 to 357 s each on 16 vCPUs (AMD EPYC, AMD EPYC 9755, AMD EPYC 9R45, Intel Xeon).", "search for sites and paths on the learned potential PET-MAD-S v1.6.0, corrected to the DFT points so far, 4 runs (65 atoms): 548 to 983 s each on 8 vCPUs (AMD EPYC).", "PBEsol points that settle a minimum, and its search for lower states, in the DFT code, 5 runs (65 atoms): 236 to 1,319 s each on 16 vCPUs (AMD EPYC, Intel Xeon, Intel Xeon 6975P-C).", "PBEsol points that settle a saddle, and its search for lower states, in the DFT code, 3 runs (65 atoms): 428 to 898 s each on 16 vCPUs (AMD EPYC, Intel Xeon).", "PBEsol single point of a clean slab, with the search for lower states, in the DFT code (64 atoms): 280 s on 16 vCPUs (AMD EPYC).", "PBEsol states of a free atom in the DFT code (1 atoms): 10 s on 8 vCPUs (AMD EPYC).", "PBEsol single points for the adatom's vibrations in the DFT code, 2 runs (65 atoms): 291 to 601 s each on 16 vCPUs (AMD EPYC, AMD EPYC 9755).", "r²SCAN+rVV10 single point of a clean slab, with the search for lower states, in the DFT code (64 atoms): 885 s on 16 vCPUs (AMD EPYC).", "r²SCAN+rVV10 states of a free atom in the DFT code (1 atoms): 25 s on 8 vCPUs (AMD EPYC).", "r²SCAN+rVV10 points that settle a minimum, and its search for lower states, in the DFT code, 2 runs (65 atoms): 962 to 972 s each on 16 vCPUs (AMD EPYC).", "r²SCAN+rVV10 points that settle a saddle, and its search for lower states, in the DFT code, 2 runs (65 atoms): 1,449 to 1,693 s each on 16 vCPUs (AMD EPYC).", "RPBE relaxation of a bulk metal in the DFT code (1 atoms): 6 s on 8 vCPUs (AMD EPYC).", "RPBE relaxation of a clean slab, 2 runs (64 atoms): 58 to 829 s each on 16 vCPUs (AMD EPYC).", "RPBE single point of a clean slab, with the search for lower states, in the DFT code (64 atoms): 808 s on 16 vCPUs (AMD EPYC).", "RPBE states of a free atom in the DFT code (1 atoms): 9 s on 8 vCPUs (AMD EPYC).", "RPBE points that settle a minimum, and its search for lower states, in the DFT code, 2 runs (65 atoms): 704 to 1,115 s each on 16 vCPUs (AMD EPYC, Intel Xeon 6975P-C).", "RPBE points that settle a saddle, and its search for lower states, in the DFT code, 2 runs (65 atoms): 1,378 to 1,782 s each on 16 vCPUs (AMD EPYC 9755, Intel Xeon 6975P-C)."]}